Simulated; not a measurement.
{"subject": "Segregation of S in place of Ni to the coincidence interface of Si-terminated NiSi2(111) with Ti-terminated TiN(111)", "series": ["Guests in place of Ni at the coincidence interface of Si-terminated NiSi2(111) with Ti-terminated TiN(111), in which the guest changes", "S in place of Ni at the interfaces of NiSi2 (fluorite), in which the other material or the faces that meet changes"], "method": "Plane-wave PAW r²SCAN in our DFT code, at a cutoff of 510 eV, with no spin–orbit coupling, zero-point energy or entropy. The periodic cell has 189 sites and one guest for every 0.88 nm² of the interface, 10.1 Å from its images. Its size is fixed, and its second interface, whose atoms are held, is 16.0 Å away across the NiSi2. The learned potential PET-MAD proposed forms at the interface from 30 starts. r²SCAN relaxed 6 of those forms, mostly the likeliest to be lowest. The perfect crystal, in a cell of 96 sites, was searched likewise. Throughout, the perfect crystal included, the guest replaces one Ni atom. It may prefer another sort of site, which isn't compared here. A guest beside a vacancy wasn't tried, and a large one may lie lower there. Nor was it tried on the sites of the TiN or inside that, where it may lie lower. Relaxations ran to 0.015 eV/Å, looser than the program's default, on 4 k-points with a Gaussian smearing of 0.25 eV. Each energy is a single point on 27 k-points, at a smearing of 0.15 eV, with a search for lower electronic states, extrapolated to no smearing. In those the program solves a few k-points and interpolates to the rest, which isn't its default, and the search's trials take a coarser mesh. The other cells' meshes are about as dense. The other methods are such single points on r²SCAN's lowest structures, scaled to their own volume of NiSi2: PBEsol (480 eV, lengths × 1.0007) and RPBE (480 eV, lengths × 1.0174). Neighbours are an element's atoms up to 1.25 times as far as its nearest. A segregation energy is a form's energy less that of the guest's lowest form in the perfect crystal, so a negative one means that the interface binds it. Whether the guest would dissolve or precipitate isn't tested.", "known_errors": "In our tests on 6 cases at interfaces, twice the area moved the lowest segregation energy by 0.04 eV on average (8% of the mean size, and at most 0.11 eV), and the change in the work of separation by 0.07 eV on average (8% of the mean size, and at most 0.18 eV). Harder searches on other potentials found a form over 0.05 eV lower, in the bulk or at the interface, in none of 20 random cases, and on the faces in 4 of 20. None of those tests had a compound wire or SiO2. ", "lab_check": "Too few measurements could be compared to pass or fail our segregation energies at interfaces. Against the only one, a loosely measured enthalpy at Al's interface with Al₂O₃, r²SCAN bound the guest too weakly, by 57% of the measured size.", "clean_interface": {"method": "r²SCAN", "surface_cells_of_wire_and_partner": [7, 12], "angle_between_their_shortest_lattice_vectors_deg": 10.9, "wire_strain_percent": 0, "partner_principal_strains_percent": [-2.8, -2.8], "wire_thickness_A": 16.0, "partner_thickness_A": 9.5, "wire_atoms_in_a_full_layer": 21, "wire_atoms_added_at_the_interface": 0, "wires_outer_layers": [{"atoms": 21, "spacing_from_the_partners_first_layer_A": 2.79}], "pairs_across_the_interface": {"Ni-N": {"shortest_A": 3.99}, "Ni-Ti": {"shortest_A": 2.99, "within_3.41_A": {"pairs_per_nm2": 13.7, "mean_A": 3.09}}, "Si-N": {"shortest_A": 3.36}, "Si-Ti": {"shortest_A": 2.43, "within_3.25_A": {"pairs_per_nm2": 27.3, "mean_A": 2.75}}}, "a_layer_of_the_wire": "It has 3 planes, over which its values are means. The outermost plane is 2.09 Å from the partner's first layer.", "work_of_separation_J_m2": 3.46, "work_of_adhesion_against_a_perfect_face_J_m2": 3.46, "work_of_parting_one_layer_within_the_wire_J_m2": 2.17, "found_by": "learned potentials' searches over translations and the number of the wire's formula units, with the lowest forms relaxed in r²SCAN. The orientation and termination were chosen, and the interface was kept sharp."}, "in_the_perfect_crystal": [{"form": "in place of Ni", "r²SCAN": {"site_without_the_guest": {"neighbours": "8 Si at a mean 2.33 Å", "Voronoi_volume_A3": 11.0}, "guest_off_that_site_A": 0.98, "guest_to_neighbours_A": {"Si": [2.23, 2.23, 2.23, 2.23]}, "guest_Voronoi_volume_A3": 14.2, "largest_move_of_the_host_A": 0.33, "guest_Bader_charge_e": -1.75, "guest_Hirshfeld_moment_muB": 0.0}, "PBEsol": {"guest_Hirshfeld_moment_muB": 0.0}, "RPBE": {"guest_Hirshfeld_moment_muB": 0.0}}], "at_the_interface": [{"form": "in place of Ni, 0.5 Å from the plane (the roomiest site)", "such_places_per_nm2": 3.41, "r²SCAN": {"site_without_the_guest": {"neighbours": "7 Si at a mean 2.37 Å and 4 Ti at a mean 3.41 Å", "Voronoi_volume_A3": 12.9}, "guest_off_that_site_A": 1.44, "guest_to_neighbours_A": {"Ti": [2.33, 2.34, 2.41], "Si": [2.38, 2.5, 2.63], "Ni": [3.16, 3.23]}, "guest_Voronoi_volume_A3": 14.7, "largest_move_of_the_host_A": 0.62, "guest_Bader_charge_e": -1.33, "guest_Hirshfeld_moment_muB": 0.0, "segregation_energy_eV": -2.68}, "PBEsol": {"guest_Hirshfeld_moment_muB": 0.0}, "RPBE": {"guest_Hirshfeld_moment_muB": 0.0}}, {"form": "off its site, 0.6 Å from the plane, with one Ni site (the tightest) left empty 2.8 Å away", "such_places_per_nm2": 3.41, "r²SCAN": {"site_without_the_guest": {"neighbours": "7 Si at a mean 2.28 Å and 1 Ti at a mean 3.03 Å", "Voronoi_volume_A3": 11.2}, "guest_off_that_site_A": 2.82, "guest_to_neighbours_A": {"Ni": [2.16], "Si": [2.28, 2.47, 2.8], "Ti": [2.32, 2.38, 2.7]}, "guest_Voronoi_volume_A3": 13.4, "largest_move_of_the_host_A": 0.83, "guest_Bader_charge_e": -1.36, "guest_Hirshfeld_moment_muB": 0.0, "segregation_energy_eV": -2.03}}, {"form": "in place of Ni, 0.6 Å from the plane", "such_places_per_nm2": 1.14, "r²SCAN": {"site_without_the_guest": {"neighbours": "7 Si at a mean 2.35 Å and 3 Ti at a mean 3.11 Å", "Voronoi_volume_A3": 12.0}, "guest_off_that_site_A": 1.02, "guest_to_neighbours_A": {"Ti": [2.42, 2.43, 2.43], "Si": [2.45, 2.46, 2.46, 3.04, 3.04, 3.04]}, "guest_Voronoi_volume_A3": 14.2, "largest_move_of_the_host_A": 0.23, "guest_Bader_charge_e": -1.42, "guest_Hirshfeld_moment_muB": 0.0, "segregation_energy_eV": -1.89}}], "lowest_form": {"segregation_energy_eV": {"r²SCAN": -2.68, "PBEsol": -2.55, "RPBE": -2.39}, "agreement": "The methods agree on the sign. In r²SCAN, PBEsol and RPBE the interface binds the guest. They span 0.29 eV, or 11% of the largest.", "second_code": "On the same structures and the relaxations' k-points, VASP's r²SCAN differs from our DFT code's by +0.034 eV, or 1.3% of the value."}, "cohesion": {"method": "The cell is parted between its two materials by 13 Å of vacuum, with a dipole correction, and relaxed. The change in the work of separation is the guest's energy on the faces less that in its lowest form at the interface (Rice and Wang's measure), so a positive one strengthens it and a negative one embrittles it. This is ideal brittle parting, with no plasticity, and it matters only as far as the guest gathers there. r²SCAN relaxed 2 of the potential's forms on the faces. The two materials stay joined at the cell's second interface.", "lab_check": "This sort missed its lab check, of the sign of a guest's effect on adhesion. With the guest in the lowest form that counted on either face, r²SCAN (in some cases r²SCAN+rVV10) had the right sign in 12 of 13 cases where it lowers a measured adhesion, and in 6 of 11 where it raises one (3 of 11 before we found values on oxides' faces unsound, and stopped counting them). With the guest kept on the wire's face those were 9 of 13 and 9 of 11. Most of the measurements are loose, and a bare face can be far more reactive than a real one.", "doubts": ["Some of these results are doubtful; see the notes after them."], "with_the_guest_on_the_face_of_the_wire": {"form": "1.2 Å beyond the outermost plane of the face of NiSi2, with one Ni site left empty 1.9 Å away", "r²SCAN": {"site_without_the_guest": {"neighbours": "7 Si at a mean 2.31 Å"}, "guest_off_that_site_A": 1.91, "guest_to_neighbours_A": {"Si": [2.35, 2.35, 2.36]}, "largest_move_of_the_host_A": 0.22, "guest_Bader_charge_e": -1.13, "guest_Hirshfeld_moment_muB": 0.0, "change_in_work_function_eV": 0.04, "segregation_energy_eV": -3.72}, "PBEsol": {"guest_Hirshfeld_moment_muB": 0.0}, "RPBE": {"guest_Hirshfeld_moment_muB": 0.0}, "change_in_work_of_separation_eV_per_guest": {"r²SCAN": -1.04, "PBEsol": -0.75, "RPBE": -0.89}, "at_this_coverage": {"r²SCAN": {"J_m2": -0.19, "percent_of_the_clean_work": -5.5}}, "agreement": "The methods agree on the sign. In r²SCAN, PBEsol and RPBE it lowers the work of this parting, which isn't the easiest. They span 0.29 eV, or 28% of the largest."}, "with_the_guest_on_the_face_of_the_other_material": {"form": "1.8 Å beyond the outermost plane of the face of TiN, with one Ni site left empty on the other face", "r²SCAN": {"site_without_the_guest": {"neighbours": "7 Si at a mean 2.31 Å"}, "guest_to_neighbours_A": {"Ti": [2.42, 2.42, 2.42]}, "largest_move_of_the_host_A": 0.14, "guest_Bader_charge_e": -1.22, "guest_Hirshfeld_moment_muB": 0.12, "change_in_work_function_eV": 0.13, "segregation_energy_eV": -5.78}, "PBEsol": {"guest_Hirshfeld_moment_muB": 0.05}, "RPBE": {"guest_Hirshfeld_moment_muB": 0.08}, "change_in_work_of_separation_eV_per_guest": {"r²SCAN": -3.1, "PBEsol": -2.62, "RPBE": -2.83}, "at_this_coverage": {"r²SCAN": {"J_m2": -0.56, "percent_of_the_clean_work": -16.3}}, "agreement": "The methods agree on the sign. In r²SCAN, PBEsol and RPBE it lowers the work of separation of the interface. They span 0.48 eV, or 15% of the largest."}, "notes_on_the_results": {"doubts": ["In r²SCAN, PBEsol and RPBE, on the faces, the cell without the guest is magnetic, and the guest can change its moments.", "The clean NiSi2 parts more easily within itself, so this isn't where the joint would break, and its own atoms may also gain by staying on the other face."]}}, "structure": {"about": "The lowest form at the interface, relaxed in r²SCAN, in Å, from the guest outwards. The interface is normal to z.", "cell": [[9.52, 3.298, 0.0], [-7.616, 6.596, 0.0], [0.0, 0.0, 25.485]], "atoms": "S 0.00 0.00 0.00; Ti 1.48 0.50 1.72; Ti -1.31 1.02 1.65; Si -0.12 -1.06 -2.13; Ti -0.41 -1.73 1.63; Si -2.45 0.13 -0.45; Si 2.58 -0.47 -0.27; Si 1.88 2.31 -0.43; Ni -2.07 -2.06 -1.22; Si -0.03 -3.13 -0.54; Ni 1.85 -2.16 -1.53; N 1.19 -1.20 2.79; N 0.24 1.60 2.85; N -1.68 -0.63 2.78; Si -0.38 3.34 -0.56; Si -1.93 2.20 -2.14; Si -0.11 1.05 -3.51; Ti 0.60 3.22 1.69; Ti 2.45 -2.30 1.54; Ti -3.24 -1.26 1.59; Ti -0.08 -0.09 4.03; Ni 3.75 1.19 -1.21; N 3.11 0.99 2.84; N -2.61 2.14 2.72; Ni -3.95 1.26 -1.59; N -0.70 -3.41 2.77; Si 3.74 -1.05 -2.27; Si -3.98 -1.03 -2.12; Ti 3.43 2.62 1.69; Ti -4.14 1.51 1.44; Ni -0.17 -1.18 -4.50; Ti 4.35 -0.07 1.66; Ti -2.25 3.79 1.49; Si -2.05 -2.19 -3.58; Si 1.78 -2.20 -3.77; Ti 1.85 2.12 4.03; Ti -1.04 2.69 3.99; Ti 2.79 -0.66 4.01; Ti -2.93 0.47 3.98; Ti 0.89 -2.84 3.98; Si 3.71 -3.25 -0.60; Ti -1.96 -2.29 4.00; N 2.19 3.76 2.81; N 4.05 -1.75 2.73; N -0.71 4.34 2.76; Si 3.61 1.16 -3.55; Ni 1.73 2.17 -4.45; N -4.47 -0.09 2.75; Ni -2.01 2.17 -4.49; N 1.52 0.45 5.26; Si 1.74 -0.01 -5.22; N -1.36 1.01 5.26; N -0.39 -1.74 5.27; Si -2.02 -0.02 -5.21; Si -3.96 1.11 -3.80; Si 5.60 -0.01 -0.56; Si -5.70 0.43 -0.49; Ni 3.68 -1.07 -4.52; Ni -3.93 -1.13 -4.45; Ni 5.56 -2.14 -1.51; Si -0.11 3.30 -5.20; N 0.55 3.23 5.25; Si -0.15 -3.36 -5.23; N 2.47 -2.30 5.26; N -3.23 -1.19 5.27; Ti 0.89 4.87 3.99; Ti 4.71 1.55 4.01; Ti -3.88 3.21 3.94; N 5.99 0.43 2.78; N -5.45 2.63 2.70; Ti 0.23 1.56 6.49; Si -5.90 2.26 -2.19; Ti 1.19 -1.21 6.54; Ti -1.66 -0.64 6.57; N 3.45 2.67 5.25; N 4.39 -0.11 5.26; N -2.30 3.76 5.25; Si -0.14 -1.16 -6.79; N -4.19 1.57 5.26; Ti 5.65 -1.19 3.97; Ti -5.75 1.02 3.97; Si 5.58 -2.22 -3.76; Si 3.67 -3.31 -5.19; Ti 3.12 1.00 6.49; Si 1.77 2.16 -6.75; Ti -2.61 2.11 6.54; Si -1.99 2.17 -6.78; Ti -0.71 -3.37 6.57; Ti 7.26 -0.62 1.51; Ti -7.04 2.08 1.59; Si 5.58 0.00 -5.22; Ni -5.90 2.16 -4.50; N -0.10 -0.06 7.76; Ni 1.75 -0.04 -7.56; Si 3.67 -1.11 -6.79; Ti 2.16 3.78 6.48; Ni -2.02 -0.02 -7.55; Si 7.49 -1.00 -2.05; Si -5.88 -0.05 -5.19; Ti -0.72 4.34 6.53; Ti 4.06 -1.74 6.54; Si -3.92 -1.15 -6.76; Ti -4.48 -0.08 6.53; Ni -7.80 1.26 -1.19; N 1.83 2.12 7.63; N 2.77 -0.65 7.72; Ni -0.10 3.29 -7.55; N -1.03 2.69 7.72; Ni -0.11 -3.36 -7.57; N 0.88 -2.82 7.79; N -2.94 0.47 7.79; N -1.97 -2.28 7.84; Si -0.12 1.09 -8.33; Si -7.78 1.03 -3.53; Ni 7.48 -1.08 -4.42; Si -2.02 -2.24 -8.25; Si 1.80 -2.25 -8.30; Ti 5.97 0.46 6.57; Ti 1.51 0.51 8.76; Ti -5.46 2.67 6.54; N 7.23 -0.63 5.27; Ni 3.69 -3.34 -7.49; N -7.04 2.13 5.25; Ti -1.39 1.06 8.90; Ti -0.38 -1.68 9.00; Si 3.67 1.04 -8.33; N 4.69 1.53 7.76; N 0.91 4.88 7.76; Si -5.85 2.13 -6.79; Si -3.93 1.07 -8.30; N -3.88 3.21 7.76; Ti 0.60 3.20 8.76; Ni 5.58 -0.05 -7.56; Ni -5.82 -0.07 -7.54; Ti 2.50 -2.27 9.02; Ti -3.29 -1.20 9.00; N -5.76 1.01 7.72; N 5.65 -1.19 7.79; Ti 3.39 2.64 8.76; Ti 4.35 -0.15 8.90; Ti -2.29 3.73 9.02; Si 1.79 -0.05 -9.88; Si -2.00 -0.03 -9.86; Ti -4.23 1.58 9.02; Si 7.49 -1.12 -6.74; Si 5.59 -2.25 -8.30; Si -0.08 3.25 -9.87; Si -0.08 -3.38 -9.88; Ni -0.09 1.08 -10.67; Ni -2.00 -2.26 -10.52; Ni 1.84 -2.27 -10.62; Si -3.91 3.24 -9.82; Si 1.83 -0.24 11.03; Si -1.94 -0.25 11.02; Ni 3.68 1.02 -10.67; Si 5.59 -0.07 -9.87; Ni -3.92 1.07 -10.62; Si -0.10 -1.16 -11.31; Si -7.71 1.03 -8.34; Si -5.81 -0.08 -9.87; Si -0.23 -3.33 11.02; Si -0.20 3.29 11.03; Ti -6.99 2.13 8.90; Ti 7.27 -0.66 9.00; Si -2.00 2.12 -11.46; Ni 1.83 2.12 11.49; Si 1.81 2.13 -11.57; Ni -0.07 -1.22 11.95; Si -3.90 -1.17 -11.31; Ni -2.02 2.07 11.69; Si 3.73 -1.17 -11.46; Si -3.88 3.21 11.07; Ni 5.59 -2.29 -10.62; Ni 3.80 -1.19 11.69; Si -5.65 -0.01 11.03; Si 5.77 0.03 11.02; Si -0.07 1.03 12.45; Ni -3.85 -1.16 11.95; Si 1.86 -2.28 12.54; Si -1.97 -2.28 12.67; Si -5.81 2.14 -11.46; Si 3.72 1.01 12.45; Si -3.89 1.04 12.54; Ni -7.68 1.00 -10.68; Ni -5.80 2.17 11.69; Si 7.52 -1.16 -11.31; Si 5.63 -2.30 12.54; Ni 7.51 -1.17 11.95; Si -7.68 1.01 12.45"}, "run_times": ["relaxations with the learned potential PET-MAD, which propose the guest's sites, 3 runs (96 to 189 atoms): 116 to 380 s each on 16 vCPUs (AMD EPYC, Intel Xeon).", "r²SCAN relaxation in our DFT code, 18 runs (96 to 189 atoms): 94 to 1,341 s each on 8 vCPUs (AMD EPYC, Intel Xeon).", "r²SCAN single point, with a search for lower electronic states, in our DFT code, 2 runs (96 atoms): 442 to 858 s each on 8 vCPUs (AMD EPYC, Intel Xeon).", "PBEsol stresses of the perfect crystal, for its lattice, in our DFT code (3 atoms): 6 s on 16 vCPUs (AMD EPYC).", "PBEsol single point, with a search for lower electronic states, in our DFT code, 2 runs (96 atoms): 231 to 354 s each on 8 vCPUs (AMD EPYC, Intel Xeon).", "RPBE stresses of the perfect crystal, for its lattice, in our DFT code (3 atoms): 6 s on 16 vCPUs (AMD EPYC).", "RPBE single point, with a search for lower electronic states, in our DFT code, 2 runs (96 atoms): 277 to 328 s each on 8 vCPUs (AMD EPYC).", "r²SCAN single point, with a search for lower electronic states, in our DFT code (189 atoms): 1,089 s on 16 vCPUs (AMD EPYC).", "r²SCAN single point, with a search for lower electronic states, in our DFT code, 6 runs (189 atoms): 56 to 219 s each on one H200.", "PBEsol single point, with a search for lower electronic states, in our DFT code, 5 runs (189 atoms): 26 to 86 s each on one H200.", "RPBE single point, with a search for lower electronic states, in our DFT code, 5 runs (189 atoms): 28 to 84 s each on one H200.", "r²SCAN relaxation in our DFT code, 4 runs (189 atoms): 29 to 37 s each on one H200."]}